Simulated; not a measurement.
{"formula": "FeF6", "space_group": "C2/c", "property": "lattice thermal conductivity", "of": {"temperature_K": 300}, "method": {"name": "harmonic phonons by finite displacements in r²SCAN+U+rVV10", "program": "Our DFT code for the forces and phonopy 4.13 for the interpolation, with our own scripts for the force constants and sums", "known_error": "In our tests of r²SCAN, 11 of 136 crystals with a measured structure had an imaginary mode, and in 7 crystals whose lowest mode was at 20i to 73i cm⁻¹, VASP's lay within 9 cm⁻¹ of it."}, "notes": ["Wavevectors q are in the reciprocal axes of the conventional cell. After ≡ comes the shortest equivalent one.", "The remaining notes are on the crystal's structure and ground state.", "In our tests on five chlorides and bromides, the gap in r²SCAN with a U was up to 1.5 eV too narrow. We have tested no fluoride, whose gap may be several eV too narrow.", "r²SCAN+U+rVV10 can choose the wrong magnetic order, or give one to a crystal that really has none."], "caution": "Some of these results are doubtful; see the notes after them.", "values": {"conductivity_W_per_m_K": null}, "structure": {"cell": {"a": 2.997, "b": 9.318, "c": 13.974, "beta": 102.87}, "sites": [["Fe", "4c", 0.25, 0.25, 0], ["F", "8f", 0.0478, 0.0457, 0.7033], ["F", "8f", 0.2382, 0.372, 0.4635], ["F", "8f", 0.1286, 0.3248, 0.8855]], "relaxed_in": "r²SCAN+U+rVV10 (U = 2.5 eV on Fe)", "starting_structure": "a calculated one from the Materials Project"}, "ground_state": {"method": "r²SCAN+U+rVV10", "program": "our DFT code", "energy_above_hull_meV_per_atom": 59, "magnetic_order": "ferromagnetic", "kind_of_order_is_decided_in_this_method": false}, "notes_on_the_results": {"notes": ["No conductivity was calculated, since the Boltzmann equation needs every phonon to be real.", "There are imaginary modes at 14 of the 14 wavevectors that were calculated. The lowest calculated mode is 54i cm⁻¹ at the zone-boundary point q = (1, 0, 0) ≡ (0, 1, 0). It has 89% of its kinetic energy on F and 11% on Fe. F moves furthest. So the crystal would distort at 0 K, unless zero-point motion prevents it. Heat can make such a structure stable, which harmonic phonons can't show.", "The remaining notes are on the crystal's structure and ground state.", "The magnetic order is undecided, since the lowest states are too close to rank with confidence."]}, "run_times": {"this_property": ["Our DFT code, r²SCAN+U+rVV10 single point, 235 runs (spin-polarised): from 11 s (14 atoms, 160 k-points) to 2.1 min (56 atoms, 40 k-points) on 16 vCPUs, summing to 3.9 h.", "Our DFT code, PBEsol+U single point, 4 runs (14 atoms, spin-polarised): from 7 s (20 k-points, light settings) to 10 s (48 k-points) on 4 vCPUs (AMD EPYC), summing to 34 s.", "Our DFT code, PBEsol+U search for the lowest filling of the orbitals, 2 runs (14 atoms, spin-polarised, light settings): 7 s (12 k-points) and 25 s (20 k-points) on 4 vCPUs (AMD EPYC).", "Our DFT code, PBEsol+U relaxation, 3 runs (14 atoms, spin-polarised): from 7 s (45 k-points, 2 steps) to 30 s (48 k-points, 24 steps) on 16 vCPUs (AMD EPYC), summing to 49 s.", "Our DFT code, PBEsol+U single point with band energies, 2 runs (14 atoms, 160 k-points, spin-polarised): 11 s (bands at 5 k-points) and 13 s (bands at 96 k-points) on 16 vCPUs (AMD EPYC).", "Our DFT code, PBEsol+U DFPT permittivity and Born charges with their ground state (14 atoms, 96 k-points, further k-points of its own for the field's response, spin-polarised): 54 s on 16 vCPUs (AMD EPYC).", "phonopy, phonon spectrum and thermal properties from given force constants (14 atoms): 19 s on 4 vCPUs (Intel Xeon).", "phonopy, phonon density of states from given force constants (14 atoms): 9 s on 4 vCPUs (Intel Xeon).", "Together these used 63 vCPU-hours."]}}